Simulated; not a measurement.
{"material": "CoSi₂ on diamond(001)", "family": "contacts to diamond", "design": {"semiconductor": "diamond", "face": "(001)", "contact": "CoSi2", "termination": null}, "name": "CoSi₂ on diamond(001)", "semiconductor": "diamond", "semiconductor_face": "(001)", "contact": "CoSi2", "contact_structure": "fluorite type", "contact_space_group": "Fm-3m", "spin": "none, so any magnetic order is left out", "terminating_element": null, "segregated_element": null, "method": "Periodic cells of alternating semiconductor and contact, each with two interfaces and its own orientation of the contact, which takes the strain. The learned potential PET-MAD chose each cell's endings and arrangement. Our DFT code then relaxed all but the semiconductor's middle in r²SCAN (PAW, 480 eV). A barrier joins r²SCAN's Fermi level to the bulk's HSE06 band edges through the electrostatic potential in that middle, with spin–orbit coupling in the valence edge. It and the interface energy are means of the cell's two interfaces. The interface energy is against the bulk semiconductor and the strained contact, whose strain energy is the learned potential's, at the chemical potentials given, and against the pure element for any added atoms. A relaxation has settled once its forces are under 0.12 eV/Å and the next step promises under 0.03 eV, or once they are under 0.35 eV/Å and two steps have gained under 0.03 eV.", "check_against_measurements": {"summary": "This method failed its comparison with measurements on such contacts. Against published hole barriers of 38 contacts on bare or terminated diamond, it was 0.62 eV off (root mean square), and 0.31 eV too high on average. The difference between two contacts or terminations was 0.66 eV off, which ties with the 0.67 eV of predicting none. Compounds and interface energies are unchecked. That comparison came before terminated faces were made to keep their order, and a rerun of most of those cases was no better. The calculated gap is 5.30 eV, against a measured 5.47 (as quoted by Baumann and Nemanich, Journal of Applied Physics 83, 2072, 1998). So these values are this method's, and aren't known to be a real contact's.", "properties": {}}, "notes": ["every interface is clean and at 0 K; the search lets the outer 3 to 4 Å of each crystal mix, which for a reactive metal can take up most or all of the contact, as that may be only 11 Å thick", "the search is short and can miss the lowest arrangement, and the barriers have no image lowering or band bending", "the k-mesh is shifted to leave out the zone's centre, so states at a band's very edge aren't sampled; a negative barrier means that the Fermi level lies in the band, and its size is rough", "VASP supplied the band edges' small steps from the k-mesh to the true extrema, and the spin–orbit shift"], "electron_barrier_eV": 4.52, "hole_barrier_eV": 0.78, "hse06_band_gap_eV": 5.3, "interface_energy_J_per_m2": 2.94, "values_are": "means over the cells", "cells_without_a_result": 0, "barrier_standard_error_eV": 0.1, "barrier_standard_error_is": "from the 0.14 eV by which such a contact's cells usually scatter", "chemical_potentials_against_the_elements_eV": {"C": 0.0, "Co": -0.62, "Si": -0.31}, "cells": [{"contact_face": "(110)", "contact_strains_percent": [0.5, -5.3], "area_angstrom2": 38.0, "formula": "C120Co13Si28", "electron_barrier_eV": 4.49, "hole_barrier_eV": 0.8, "interface_energy_J_per_m2": 3.13, "rough_electron_barriers_at_the_semiconductors_upper_and_lower_faces_from_the_field_in_its_middle_eV": [4.35, 4.64], "k_mesh": [6, 4, 1], "largest_force_eV_per_angstrom": 0.199, "relaxation_settled": true, "thickest_mixed_layer_angstrom": 0.0, "contact_atoms": 41, "contact_atoms_over_3.6_angstrom_from_the_semiconductors": 28, "structure_from_the_learned_potential": {"lattice_angstrom": [[5.035, 0.0, 0.0], [0.0, 7.553, 0.0], [-1.258, -0.007, 31.565]], "species": ["Si", "Si", "Si", "Si", "Co", "Co", "Si", "Si", "Si", "Si", "Co", "C", "C", "C", "C", "C", "C", "C", "C", "C", "C", "C", "C", "C", "C", "C", "C", "C", "C", "C", "C", "C", "C", "C", "C", "C", "C", "C", "C", "C", "C", "C", "C", "C", "C", "C", "C", "C", "C", "C", "C", "C", "C", "C", "C", "C", "C", "C", "C", "C", "C", "C", "C", "C", "C", "C", "C", "C", "C", "C", "C", "C", "C", "C", "C", "C", "C", "C", "C", "C", "C", "C", "C", "C", "C", "C", "C", "C", "C", "C", "C", "C", "C", "C", "C", "C", "C", "C", "C", "C", "C", "C", "C", "C", "C", "C", "C", "C", "C", "C", "C", "C", "C", "C", "C", "C", "C", "C", "C", "C", "C", "C", "C", "C", "C", "C", "C", "C", "C", "C", "C", "Co", "Co", "Si", "Si", "Si", "Si", "Co", "Co", "Si", "Si", "Si", "Si", "Co", "Co", "Si", "Si", "Si", "Si", "Co", "Co", "Si", "Si", "Si", "Si", "Co", "Co", "Si", "Si", "Si", "Si"], "cartesian_positions_angstrom": [[0.014, 6.297, -10.633], [2.496, 6.302, -10.624], [-0.002, 2.523, -10.545], [2.518, 2.521, -10.546], [3.772, 4.444, -10.508], [3.776, 0.598, -10.51], [2.394, 4.513, -8.805], [0.116, 4.51, -8.807], [0.118, 0.526, -8.808], [2.399, 0.529, -8.805], [1.253, 2.517, -8.613], [4.665, 2.514, -7.089], [2.889, 2.523, -7.098], [4.586, 0.02, -7.067], [2.963, 5.014, -7.065], [4.586, 5.016, -7.068], [2.965, 0.023, -7.068], [4.944, 6.294, -6.272], [2.606, 6.297, -6.277], [4.941, 1.27, -6.229], [4.94, 3.765, -6.232], [2.616, 3.762, -6.229], [2.615, 1.278, -6.237], [1.258, 6.296, -5.444], [1.261, 3.771, -5.419], [1.26, 1.26, -5.424], [3.773, 6.299, -5.278], [3.78, 3.763, -5.248], [3.775, 1.272, -5.247], [1.262, 7.559, -4.5], [1.258, 5.034, -4.503], [1.257, 2.511, -4.492], [3.776, -0.004, -4.408], [3.777, 5.04, -4.416], [3.778, 2.52, -4.394], [2.518, 0.0, -3.561], [2.518, 2.518, -3.561], [2.518, 5.036, -3.561], [0.0, 0.0, -3.561], [0.0, 2.518, -3.561], [0.0, 5.036, -3.561], [2.518, 1.259, -2.67], [2.518, 3.777, -2.67], [2.518, 6.294, -2.67], [0.0, 1.259, -2.67], [0.0, 3.777, -2.67], [5.036, 6.294, -2.67], [3.777, 6.294, -1.78], [3.777, 1.259, -1.78], [3.777, 3.777, -1.78], [1.259, 6.294, -1.78], [1.259, 1.259, -1.78], [1.259, 3.777, -1.78], [3.777, 7.553, -0.89], [3.777, 2.518, -0.89], [3.777, 5.036, -0.89], [1.259, 7.553, -0.89], [1.259, 2.518, -0.89], [1.259, 5.036, -0.89], [0.0, 5.036, 0.0], [0.0, 0.0, 0.0], [0.0, 2.518, 0.0], [2.518, 5.036, 0.0], [2.518, 0.0, 0.0], [2.518, 2.518, 0.0], [0.0, 6.294, 0.89], [0.0, 1.259, 0.89], [0.0, 3.777, 0.89], [2.518, 6.294, 0.89], [2.518, 1.259, 0.89], [2.518, 3.777, 0.89], [1.259, 3.777, 1.78], [1.259, 6.294, 1.78], [1.259, 1.259, 1.78], [3.777, 3.777, 1.78], [3.777, 6.294, 1.78], [3.777, 1.259, 1.78], [1.259, 5.036, 2.67], [1.259, 7.553, 2.67], [1.259, 2.518, 2.67], [3.777, 5.036, 2.67], [3.777, 7.553, 2.67], [3.777, 2.518, 2.67], [2.518, 2.518, 3.561], [2.518, 5.036, 3.561], [2.518, 0.0, 3.561], [5.036, 2.518, 3.561], [5.036, 5.036, 3.561], [5.036, 0.0, 3.561], [-0.004, 1.258, 4.443], [5.036, 3.776, 4.445], [-0.002, 6.295, 4.446], [2.518, 1.26, 4.458], [2.517, 3.781, 4.459], [2.517, 6.29, 4.459], [1.241, 1.254, 5.335], [3.79, 1.259, 5.341], [1.245, 3.777, 5.339], [3.791, 3.779, 5.34], [3.787, 6.29, 5.343], [1.247, 6.297, 5.34], [1.243, 2.515, 6.213], [3.786, 2.52, 6.217], [3.785, 7.551, 6.224], [1.246, 5.038, 6.224], [3.785, 5.034, 6.23], [1.245, -0.001, 6.226], [2.515, 2.516, 7.06], [2.514, 5.025, 7.085], [2.515, 0.01, 7.087], [-0.002, 2.52, 7.149], [5.034, 7.545, 7.163], [0.001, 5.041, 7.159], [2.517, 6.294, 7.933], [2.519, 3.738, 7.941], [2.515, 1.297, 7.945], [-0.007, 3.796, 8.058], [-0.006, 1.244, 8.058], [5.03, 6.291, 8.099], [1.32, 3.76, 8.902], [3.709, 3.762, 8.909], [3.707, 1.276, 8.913], [1.319, 1.274, 8.907], [1.343, 6.295, 8.924], [3.686, 6.297, 8.927], [3.335, 5.028, 9.725], [1.693, 5.022, 9.723], [3.33, 0.01, 9.725], [1.693, 0.012, 9.721], [3.688, 2.521, 9.8], [1.331, 2.519, 9.797], [5.027, 2.512, 11.292], [2.508, 2.518, 11.428], [3.885, 4.568, 11.477], [3.881, 0.463, 11.477], [1.141, 4.568, 11.477], [1.143, 0.462, 11.476], [2.514, 4.414, 13.221], [2.512, 0.616, 13.222], [3.786, 6.294, 13.352], [1.24, 6.291, 13.35], [3.808, 2.515, 13.41], [1.221, 2.515, 13.412], [-0.003, 6.291, 15.205], [-0.003, 2.515, 15.258], [1.27, 0.627, 15.252], [1.27, 4.404, 15.25], [3.762, 4.404, 15.249], [3.762, 0.626, 15.25], [2.516, 0.63, 17.148], [2.516, 4.401, 17.148], [3.784, 2.516, 17.188], [3.785, 6.293, 17.156], [1.25, 6.293, 17.155], [1.25, 2.516, 17.187], [-0.001, 2.516, 19.114], [0.001, 6.293, 19.079], [1.27, 4.395, 19.067], [1.271, 0.639, 19.068], [3.766, 0.638, 19.066], [3.766, 4.396, 19.067]]}, "structure_relaxed_in_r2scan": {"lattice_angstrom": [[5.035, 0.0, 0.0], [0.0, 7.553, 0.0], [-1.259, -0.001, 31.639]], "species": ["Si", "Si", "Si", "Si", "Co", "Co", "Si", "Si", "Si", "Si", "Co", "C", "C", "C", "C", "C", "C", "C", "C", "C", "C", "C", "C", "C", "C", "C", "C", "C", "C", "C", "C", "C", "C", "C", "C", "C", "C", "C", "C", "C", "C", "C", "C", "C", "C", "C", "C", "C", "C", "C", "C", "C", "C", "C", "C", "C", "C", "C", "C", "C", "C", "C", "C", "C", "C", "C", "C", "C", "C", "C", "C", "C", "C", "C", "C", "C", "C", "C", "C", "C", "C", "C", "C", "C", "C", "C", "C", "C", "C", "C", "C", "C", "C", "C", "C", "C", "C", "C", "C", "C", "C", "C", "C", "C", "C", "C", "C", "C", "C", "C", "C", "C", "C", "C", "C", "C", "C", "C", "C", "C", "C", "C", "C", "C", "C", "C", "C", "C", "C", "C", "C", "Co", "Co", "Si", "Si", "Si", "Si", "Co", "Co", "Si", "Si", "Si", "Si", "Co", "Co", "Si", "Si", "Si", "Si", "Co", "Co", "Si", "Si", "Si", "Si", "Co", "Co", "Si", "Si", "Si", "Si"], "cartesian_positions_angstrom": [[0.039, 6.295, -10.669], [2.482, 6.295, -10.669], [0.005, 2.519, -10.618], [2.517, 2.519, -10.618], [3.778, 4.449, -10.538], [3.778, 0.588, -10.538], [2.429, 4.467, -8.812], [0.093, 4.467, -8.812], [0.092, 0.57, -8.812], [2.428, 0.57, -8.814], [1.261, 2.518, -8.66], [4.691, 2.516, -7.092], [2.863, 2.516, -7.084], [4.595, 0.023, -7.058], [2.958, 5.015, -7.059], [4.596, 5.014, -7.06], [2.957, 0.023, -7.062], [4.953, 6.295, -6.276], [2.603, 6.296, -6.276], [4.946, 1.272, -6.226], [4.947, 3.763, -6.229], [2.605, 3.766, -6.226], [2.604, 1.268, -6.225], [1.26, 6.294, -5.446], [1.257, 3.777, -5.418], [1.257, 1.258, -5.417], [3.778, 6.295, -5.275], [3.777, 3.763, -5.251], [3.775, 1.272, -5.249], [1.26, 7.552, -4.503], [1.258, 5.036, -4.502], [1.258, 2.518, -4.494], [3.776, 0.001, -4.411], [3.777, 5.035, -4.412], [3.777, 2.518, -4.397], [2.518, 0.0, -3.561], [2.518, 2.518, -3.561], [2.518, 5.036, -3.561], [0.0, 0.0, -3.561], [0.0, 2.518, -3.561], [0.0, 5.036, -3.561], [2.518, 1.259, -2.67], [2.518, 3.777, -2.67], [2.518, 6.294, -2.67], [0.0, 1.259, -2.67], [0.0, 3.777, -2.67], [5.036, 6.294, -2.67], [3.777, 6.294, -1.78], [3.777, 1.259, -1.78], [3.777, 3.777, -1.78], [1.259, 6.294, -1.78], [1.259, 1.259, -1.78], [1.259, 3.777, -1.78], [3.777, 7.553, -0.89], [3.777, 2.518, -0.89], [3.777, 5.036, -0.89], [1.259, 7.553, -0.89], [1.259, 2.518, -0.89], [1.259, 5.036, -0.89], [0.0, 5.036, 0.0], [0.0, 0.0, 0.0], [0.0, 2.518, 0.0], [2.518, 5.036, 0.0], [2.518, 0.0, 0.0], [2.518, 2.518, 0.0], [0.0, 6.294, 0.89], [0.0, 1.259, 0.89], [0.0, 3.777, 0.89], [2.518, 6.294, 0.89], [2.518, 1.259, 0.89], [2.518, 3.777, 0.89], [1.259, 3.777, 1.78], [1.259, 6.294, 1.78], [1.259, 1.259, 1.78], [3.777, 3.777, 1.78], [3.777, 6.294, 1.78], [3.777, 1.259, 1.78], [1.259, 5.036, 2.67], [1.259, 7.553, 2.67], [1.259, 2.518, 2.67], [3.777, 5.036, 2.67], [3.777, 7.553, 2.67], [3.777, 2.518, 2.67], [2.518, 2.518, 3.561], [2.518, 5.036, 3.561], [2.518, 0.0, 3.561], [5.036, 2.518, 3.561], [5.036, 5.036, 3.561], [5.036, 0.0, 3.561], [-0.001, 1.258, 4.444], [5.036, 3.778, 4.447], [-0.002, 6.294, 4.448], [2.516, 1.257, 4.452], [2.519, 3.778, 4.454], [2.517, 6.295, 4.453], [1.245, 1.255, 5.336], [3.787, 1.257, 5.335], [1.248, 3.776, 5.339], [3.789, 3.777, 5.341], [3.783, 6.297, 5.34], [1.25, 6.297, 5.339], [1.248, 2.514, 6.22], [3.789, 2.515, 6.222], [3.786, 7.554, 6.232], [1.252, 5.038, 6.228], [3.785, 5.039, 6.23], [1.251, -0.001, 6.232], [2.518, 2.52, 7.069], [2.518, 5.03, 7.085], [2.519, 0.004, 7.088], [0.002, 2.52, 7.15], [5.036, 7.544, 7.162], [0.002, 5.041, 7.157], [2.52, 6.293, 7.937], [2.52, 3.743, 7.945], [2.519, 1.294, 7.942], [0.004, 3.797, 8.056], [0.002, 1.241, 8.054], [5.037, 6.29, 8.104], [1.318, 3.763, 8.904], [3.723, 3.765, 8.903], [3.721, 1.27, 8.901], [1.318, 1.272, 8.903], [1.344, 6.296, 8.932], [3.696, 6.297, 8.933], [3.34, 5.024, 9.722], [1.697, 5.023, 9.722], [3.34, 0.014, 9.725], [1.697, 0.014, 9.724], [3.736, 2.517, 9.78], [1.304, 2.517, 9.782], [5.037, 2.518, 11.257], [2.52, 2.518, 11.413], [3.875, 4.55, 11.487], [3.876, 0.486, 11.488], [1.164, 4.55, 11.487], [1.163, 0.486, 11.488], [2.519, 4.425, 13.235], [2.519, 0.611, 13.235], [3.803, 6.295, 13.378], [1.236, 6.295, 13.378], [3.824, 2.518, 13.404], [1.214, 2.518, 13.404], [0.001, 6.294, 15.224], [0.002, 2.518, 15.264], [1.279, 0.628, 15.27], [1.279, 4.408, 15.27], [3.759, 4.408, 15.27], [3.759, 0.628, 15.27], [2.519, 0.63, 17.167], [2.519, 4.406, 17.167], [3.787, 2.518, 17.199], [3.795, 6.294, 17.181], [1.243, 6.294, 17.181], [1.251, 2.518, 17.199], [0.001, 2.518, 19.12], [0.001, 6.294, 19.103], [1.281, 4.4, 19.09], [1.281, 0.636, 19.09], [3.757, 0.636, 19.09], [3.757, 4.4, 19.09]]}}, {"contact_face": "(100)", "contact_strains_percent": [-5.3, -5.3], "area_angstrom2": 25.4, "formula": "C88Co8Si20", "electron_barrier_eV": 4.54, "hole_barrier_eV": 0.76, "interface_energy_J_per_m2": 2.75, "k_mesh": [6, 6, 1], "largest_force_eV_per_angstrom": 0.339, "relaxation_settled": true, "thickest_mixed_layer_angstrom": 0.0, "contact_atoms": 28, "contact_atoms_over_3.6_angstrom_from_the_semiconductors": 17, "structure_from_the_learned_potential": {"lattice_angstrom": [[5.035, 0.0, 0.0], [0.0, 5.035, 0.0], [-1.285, 2.512, 33.451]], "species": ["Si", "Si", "Si", "Si", "Co", "Co", "Si", "Si", "Si", "Si", "C", "C", "C", "C", "C", "C", "C", "C", "C", "C", "C", "C", "C", "C", "C", "C", "C", "C", "C", "C", "C", "C", "C", "C", "C", "C", "C", "C", "C", "C", "C", "C", "C", "C", "C", "C", "C", "C", "C", "C", "C", "C", "C", "C", "C", "C", "C", "C", "C", "C", "C", "C", "C", "C", "C", "C", "C", "C", "C", "C", "C", "C", "C", "C", "C", "C", "C", "C", "C", "C", "C", "C", "C", "C", "C", "C", "C", "C", "C", "C", "C", "C", "C", "C", "C", "C", "C", "C", "Si", "Si", "Si", "Si", "Co", "Co", "Si", "Si", "Si", "Si", "Co", "Co", "Si", "Si", "Si", "Si", "Co", "Co"], "cartesian_positions_angstrom": [[0.022, 3.777, -14.347], [2.54, 1.259, -14.347], [0.02, 1.255, -14.346], [2.538, 3.773, -14.345], [1.289, 2.514, -12.872], [3.807, 5.032, -12.871], [2.453, 3.834, -11.582], [2.452, 1.196, -11.582], [4.971, 3.713, -11.581], [4.971, 1.316, -11.581], [2.527, 1.667, -9.735], [2.525, 3.367, -9.735], [0.004, 4.188, -9.735], [0.004, 0.853, -9.731], [3.78, 3.773, -8.912], [3.776, 1.253, -8.907], [1.26, 3.773, -8.914], [1.265, 1.251, -8.916], [3.841, 2.515, -7.998], [1.195, 2.51, -8.004], [3.714, -0.007, -8.001], [1.324, -0.005, -7.994], [2.516, 2.517, -7.137], [5.03, 5.032, -7.135], [5.037, 2.516, -7.09], [2.522, -0.001, -7.089], [2.515, 1.265, -6.221], [5.034, 1.249, -6.221], [2.516, 3.769, -6.221], [5.035, 3.78, -6.22], [1.258, 1.259, -5.337], [3.776, 3.773, -5.339], [3.773, 1.258, -5.337], [1.257, 3.773, -5.336], [3.776, 2.516, -4.446], [1.259, 2.515, -4.446], [1.258, 5.034, -4.448], [3.778, 5.033, -4.449], [2.518, 2.518, -3.561], [2.518, 0.0, -3.561], [0.0, 2.518, -3.561], [0.0, 0.0, -3.561], [2.518, 3.777, -2.67], [2.518, 1.259, -2.67], [0.0, 3.777, -2.67], [0.0, 1.259, -2.67], [3.777, 1.259, -1.78], [3.777, 3.777, -1.78], [1.259, 1.259, -1.78], [1.259, 3.777, -1.78], [3.777, 2.518, -0.89], [3.777, 5.036, -0.89], [1.259, 2.518, -0.89], [1.259, 5.036, -0.89], [0.0, 0.0, 0.0], [0.0, 2.518, 0.0], [2.518, 0.0, 0.0], [2.518, 2.518, 0.0], [0.0, 1.259, 0.89], [0.0, 3.777, 0.89], [2.518, 1.259, 0.89], [2.518, 3.777, 0.89], [1.259, 3.777, 1.78], [1.259, 1.259, 1.78], [3.777, 3.777, 1.78], [3.777, 1.259, 1.78], [1.259, 0.0, 2.67], [1.259, 2.518, 2.67], [3.777, 0.0, 2.67], [3.777, 2.518, 2.67], [2.518, 2.518, 3.561], [2.518, 0.0, 3.561], [5.036, 2.518, 3.561], [5.036, 0.0, 3.561], [-0.009, 3.765, 4.446], [-0.01, 1.27, 4.45], [2.517, 3.766, 4.448], [2.51, 1.27, 4.45], [1.252, 3.761, 5.328], [3.769, 1.27, 5.33], [3.773, 3.765, 5.335], [1.251, 1.274, 5.33], [3.768, 0.006, 6.171], [1.254, 5.035, 6.168], [1.247, 2.516, 6.275], [3.769, 2.518, 6.265], [-0.004, 5.042, 7.016], [2.51, -0.001, 7.023], [2.514, 2.52, 7.193], [5.016, 2.518, 7.19], [5.032, 1.17, 8.008], [2.515, 1.171, 8.017], [2.518, 3.87, 8.017], [5.019, 3.868, 8.008], [1.247, 0.831, 8.828], [3.783, 0.824, 8.839], [1.245, 4.214, 8.823], [3.778, 4.208, 8.836], [3.72, 1.301, 10.684], [1.287, 1.296, 10.681], [1.287, 3.735, 10.677], [3.726, 3.736, 10.682], [-0.01, 2.515, 11.942], [2.505, 5.032, 11.956], [1.252, 3.773, 13.44], [3.768, 1.255, 13.44], [3.767, 3.776, 13.439], [1.251, 1.257, 13.441], [-0.007, 5.031, 14.828], [2.51, 2.514, 14.83], [1.255, 1.254, 16.271], [3.772, 3.772, 16.272], [1.254, 3.772, 16.272], [3.771, 1.254, 16.271], [2.512, 5.03, 17.706], [-0.006, 2.512, 17.706]]}, "structure_relaxed_in_r2scan": {"lattice_angstrom": [[5.035, 0.0, 0.0], [0.0, 5.035, 0.0], [-1.232, 2.52, 33.541]], "species": ["Si", "Si", "Si", "Si", "Co", "Co", "Si", "Si", "Si", "Si", "C", "C", "C", "C", "C", "C", "C", "C", "C", "C", "C", "C", "C", "C", "C", "C", "C", "C", "C", "C", "C", "C", "C", "C", "C", "C", "C", "C", "C", "C", "C", "C", "C", "C", "C", "C", "C", "C", "C", "C", "C", "C", "C", "C", "C", "C", "C", "C", "C", "C", "C", "C", "C", "C", "C", "C", "C", "C", "C", "C", "C", "C", "C", "C", "C", "C", "C", "C", "C", "C", "C", "C", "C", "C", "C", "C", "C", "C", "C", "C", "C", "C", "C", "C", "C", "C", "C", "C", "Si", "Si", "Si", "Si", "Co", "Co", "Si", "Si", "Si", "Si", "Co", "Co", "Si", "Si", "Si", "Si", "Co", "Co"], "cartesian_positions_angstrom": [[-0.011, 3.773, -14.392], [2.503, 1.26, -14.395], [-0.011, 1.262, -14.392], [2.503, 3.776, -14.395], [1.259, 2.518, -12.938], [3.778, 5.035, -12.941], [2.456, 3.818, -11.613], [2.456, 1.217, -11.613], [4.976, 3.737, -11.612], [4.975, 1.298, -11.614], [2.52, 1.665, -9.74], [2.52, 3.368, -9.74], [0.003, 4.183, -9.737], [-0.002, 0.851, -9.742], [3.775, 3.778, -8.92], [3.775, 1.258, -8.92], [1.261, 3.775, -8.918], [1.255, 1.259, -8.927], [3.834, 2.518, -8.011], [1.2, 2.513, -8.012], [3.716, -0.0, -8.011], [1.319, 0.004, -8.014], [2.517, 2.526, -7.136], [5.036, 5.031, -7.141], [5.035, 2.519, -7.1], [2.516, -0.0, -7.099], [2.516, 1.267, -6.236], [5.037, 1.251, -6.237], [2.519, 3.776, -6.224], [5.034, 3.781, -6.23], [1.259, 1.26, -5.343], [3.779, 3.777, -5.334], [3.777, 1.261, -5.348], [1.256, 3.777, -5.338], [3.779, 2.514, -4.45], [1.256, 2.516, -4.45], [1.262, 5.038, -4.451], [3.774, 5.041, -4.452], [2.518, 2.518, -3.561], [2.518, 0.0, -3.561], [0.0, 2.518, -3.561], [0.0, 0.0, -3.561], [2.518, 3.777, -2.67], [2.518, 1.259, -2.67], [0.0, 3.777, -2.67], [0.0, 1.259, -2.67], [3.777, 1.259, -1.78], [3.777, 3.777, -1.78], [1.259, 1.259, -1.78], [1.259, 3.777, -1.78], [3.777, 2.518, -0.89], [3.777, 5.036, -0.89], [1.259, 2.518, -0.89], [1.259, 5.036, -0.89], [0.0, 0.0, 0.0], [0.0, 2.518, 0.0], [2.518, 0.0, 0.0], [2.518, 2.518, 0.0], [0.0, 1.259, 0.89], [0.0, 3.777, 0.89], [2.518, 1.259, 0.89], [2.518, 3.777, 0.89], [1.259, 3.777, 1.78], [1.259, 1.259, 1.78], [3.777, 3.777, 1.78], [3.777, 1.259, 1.78], [1.259, 0.0, 2.67], [1.259, 2.518, 2.67], [3.777, 0.0, 2.67], [3.777, 2.518, 2.67], [2.518, 2.518, 3.561], [2.518, 0.0, 3.561], [5.036, 2.518, 3.561], [5.036, 0.0, 3.561], [-0.002, 3.762, 4.451], [-0.001, 1.273, 4.451], [2.516, 3.763, 4.451], [2.517, 1.272, 4.45], [1.258, 3.765, 5.342], [3.776, 1.274, 5.341], [3.775, 3.76, 5.341], [1.259, 1.274, 5.342], [3.775, -0.001, 6.174], [1.257, 5.037, 6.177], [1.258, 2.518, 6.287], [3.777, 2.517, 6.287], [-0.002, 5.037, 7.027], [2.516, 0.001, 7.028], [2.518, 2.517, 7.215], [5.034, 2.518, 7.214], [5.033, 1.169, 8.022], [2.514, 1.167, 8.023], [2.515, 3.868, 8.02], [5.032, 3.867, 8.021], [1.249, 0.823, 8.839], [3.78, 0.828, 8.84], [1.252, 4.21, 8.839], [3.779, 4.213, 8.838], [3.716, 1.319, 10.7], [1.321, 1.318, 10.699], [1.323, 3.72, 10.699], [3.717, 3.722, 10.7], [0.001, 2.52, 11.992], [2.518, 5.038, 12.024], [1.265, 3.772, 13.481], [3.78, 1.263, 13.482], [3.78, 3.776, 13.482], [1.265, 1.267, 13.481], [0.009, 5.038, 14.865], [2.525, 2.52, 14.886], [1.263, 1.257, 16.312], [3.786, 3.78, 16.309], [1.263, 3.783, 16.312], [3.786, 1.259, 16.309], [2.525, 5.037, 17.742], [0.004, 2.52, 17.741]]}}], "notes_on_the_results": {"notes": ["the chemical potentials given are in the middle of the range that the two crystals allow; the search could add or remove atoms at those, as if from a reservoir, and the interface energy includes what that gained; had the two crystals been their only source, with pure elements left over, the same cells would give about 3.2 J/m², or less if those elements reacted in turn"]}, "run_times": ["structure search with the learned potential PET-MAD, 4 runs (116 to 228 atoms): 636 to 1,612 s each on 16 vCPUs (AMD EPYC).", "r²SCAN relaxation in our DFT code, 2 runs (116 to 161 atoms): 177 to 330 s each on 16 vCPUs (AMD EPYC, Intel Xeon).", "r²SCAN single point in our DFT code (161 atoms): 363 s on 16 vCPUs (Intel Xeon).", "r²SCAN single point in our DFT code (116 atoms): 56 s on 16 vCPUs (AMD EPYC)."]}